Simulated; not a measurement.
{"formula": "AgCuZnSnSe4", "space_group": "I-4", "property": "point defect", "of": {"defect": "N on Se's site"}, "method": {"name": "HSE06 supercell at one k-point, with the atoms held where r²SCAN+rVV10 left them after a search in PBEsol, and corrected for its size", "program": "VASP 6.6.1, with our DFT code for the band gap and the permittivities, and pydefect 0.10.1 for the correction", "known_error": "Only two deep acceptors' levels were checked, which were 0.06 and 0.13 eV deeper than measured."}, "notes": ["Only the nearest neighbours are listed, so longer bonds may be left out.", "The remaining notes are on the crystal's structure and ground state.", "r²SCAN+rVV10 puts Cu's and Ag's filled d levels too high, so such a compound's gap is typically 0.6 to 1.1 eV too narrow, and can close."], "caution": "Some of these results are doubtful; see the notes after them.", "structure": {"cell": {"a": 5.804, "c": 11.531}, "sites": [["Ag", "2a", 0, 0, 0], ["Cu", "2c", 0, 0.5, 0.25], ["Zn", "2b", 0, 0, 0.5], ["Sn", "2d", 0, 0.5, 0.75], ["Se", "8g", 0.2257, 0.2497, 0.3727]], "relaxed_in": "r²SCAN+rVV10", "starting_structure": "a calculated one from the Open Quantum Materials Database"}, "values": {"host_band_gap_eV": 0.79, "stable_charges": [0, -1], "transition_levels": [{"charges": "0/-1", "above_valence_band_eV": 0.11, "below_conduction_band_eV": 0.68}]}, "ground_state": {"method": "r²SCAN+rVV10", "program": "our DFT code", "energy_above_hull_meV_per_atom": 21, "magnetic_order": "none"}, "notes_on_the_results": {"notes": ["Charges from +1 to −1 were calculated, in a supercell of 48 atoms whose images lie 10.8 Å apart. There, at one mean-value k-point, away from Γ, VASP relaxed ten defect structures with PBEsol, and then, with r²SCAN+rVV10, the best at each charge that the defect held. A relaxation stops, often at its first step in the second functional, once it is predicted to gain under 4 meV more in the first or 8 meV in the second, and that gain is counted. One that runs out of steps may have up to 50 meV left. The size correction (after Kumagai and Oba) uses a static permittivity of 12.4 to 12.9 by axis, from our DFT code's perturbation theory with r²SCAN. That functional gives this crystal a direct gap of only 0.13 eV, so the permittivity is a rough one, from a coarse k-mesh that avoids the points of high symmetry.", "VASP then ran HSE06 on two of the defect's structures and on the perfect cell, with the atoms held. Those are the states that were stable in r²SCAN or might become so, and the hybrid hasn't tested any other charge. The valence-band top is the perfect cell's highest level, moved by r²SCAN's step from its k-point to the true top, and the gap of 0.8 eV is HSE06's by our DFT code. These values leave out spin–orbit coupling, which narrows the ground state's gap by 0.04 eV.", "As the Fermi level rises through the gap, the defect's charge goes from 0 to −1. (0/−1) lies 0.11 eV above the valence-band top and 0.68 eV below the conduction-band bottom. No positive state was found to be stable in the gap.", "Counting from the valence-band top, the study from r²SCAN+rVV10's energies, in the same gap, has (0/−1) shallow, about 0.029 eV from the valence-band top by a hydrogen-like model.", "At a charge of −1, it has 1 Cu at 1.94 Å, 1 Zn at 1.94 Å, 1 Sn at 2.03 Å and 1 Ag at 2.22 Å, where Se had 1 Cu at 2.41 Å, 1 Zn at 2.44 Å, 1 Sn at 2.58 Å and 1 Ag at 2.61 Å, and lies 0.3 Å off the site. At a charge of 0, with one unpaired electron and 49% of the atoms' spin on one Cu and one N, it has 1 Cu at 1.94 Å, 1 Zn at 1.94 Å, 1 Sn at 2.04 Å and 1 Ag at 2.22 Å, where Se had 1 Cu at 2.41 Å, 1 Zn at 2.44 Å, 1 Sn at 2.58 Å and 1 Ag at 2.61 Å, and lies 0.3 Å off the site."]}, "run_times": {"this_property": ["Our DFT code, r²SCAN single point, 2 runs (8 atoms): 15 s (200 k-points) and 30 s (4×4×4 k-mesh) on 4 vCPUs.", "Our DFT code, r²SCAN single point with band energies, 4 runs (8 atoms): from 11 s (5×5×5 k-mesh, bands at 4 k-points) to 27 s (128 k-points, bands at 97 k-points) on 4 vCPUs (Intel Xeon 6975P-C), summing to 64 s.", "Our DFT code, HSE06 single point with band energies, 2 runs (8 atoms, 75 k-points): 46 s (bands at 3 k-points) and 68 s (bands at 1 k-point) on 16 vCPUs (AMD EPYC).", "Our DFT code, HSE06 single point (8 atoms, 75 k-points): 39 s on 16 vCPUs (AMD EPYC).", "Our DFT code, r²SCAN DFPT permittivity and Born charges with their ground state (8 atoms, 4×4×4 k-mesh): 11 min on 4 vCPUs (Intel Xeon 6975P-C).", "Our DFT code, r²SCAN DFPT Γ-point phonons with their ground state (8 atoms, 4×4×4 k-mesh): 23 min on 4 vCPUs (AMD EPYC 9R45).", "pydefect, finite-size charge corrections, 10 runs: 2 to 3 s each on 4 vCPUs (AMD EPYC), summing to 26 s.", "Its runs, timed or not, include those on the perfect crystal, and the semilocal search for the defect's structures."]}}